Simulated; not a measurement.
{"formula": "C12H14N4NiO6", "space_group": "P-1", "property": "magnetic ground state among collinear orders", "method": {"name": "r²SCAN+rVV10", "program": "dft", "known_error": "On insulators without a U in our tests, it told rightly whether a magnet has a net moment or is an antiferromagnet in 124 of 135, missed measured ordered moments by 0.4 μB on average, and gave an order to 9 of 22 that really have none. Its competing phases and elements may have used any of our builds. Put on one zero, their energies agreed within 0.13 meV per atom in nine of ten, but about one magnetic run in fifty ended in another state."}, "notes": ["The moments are spins alone, and a site's is that within a sphere whose radius is about 0.4 of its atom's shortest bond.", "A label such as O1 counts that element's sites, in the structure's order.", "Without a U, the gap in r²SCAN+rVV10 of a compound with moments on an open d shell can be several times too narrow."], "caution": "Some of these results are doubtful; see the notes after them.", "structure": {"cell": {"a": 5.043, "b": 6.29, "c": 11.991, "alpha": 105.03, "beta": 90.41, "gamma": 112.72}, "sites": [["Ni", "1a", 0, 0, 0], ["C", "2i", 0.0083, 0.1121, 0.786], ["C", "2i", 0.0504, 0.1119, 0.6718], ["C", "2i", 0.1485, 0.7532, 0.1408], ["C", "2i", 0.2203, 0.8446, 0.771], ["C", "2i", 0.2596, 0.8441, 0.6556], ["C", "2i", 0.393, 0.6897, 0.5836], ["O", "2i", 0.1744, 0.776, 0.0384], ["O", "2i", 0.2473, 0.6366, 0.1849], ["O", "2i", 0.3859, 0.2869, 0.0709], ["N", "2i", 0.0968, 0.9781, 0.835], ["N", "2i", 0.1748, 0.9791, 0.6066], ["H", "2i", 0.0252, 0.7827, 0.3685], ["H", "2i", 0.2936, 0.7394, 0.8121], ["H", "2i", 0.2248, 0.5255, 0.5269], ["H", "2i", 0.3634, 0.44, 0.104], ["H", "2i", 0.5335, 0.784, 0.5277], ["H", "2i", 0.4854, 0.365, 0.3621], ["H", "2i", 0.5528, 0.3036, 0.027]], "relaxed_in": "r²SCAN+rVV10", "starting_structure": "a measured one from the Crystallography Open Database"}, "values": {"magnetic_order": "ferromagnetic", "kind_of_order_is_decided_in_this_method": false, "net_moment_μB_per_formula_unit": 2.0, "magnetisation_T": 0.069, "site_moments_μB": {"Ni": 1.66, "O1": 0.04, "N1": 0.04}, "list_of_orders": [{"order": "spins opposed in all of the Ni–Ni pairs at 5.04 Å, all at 6.29 Å and none at 11.99 Å", "energy_meV_per_magnetic_atom": -0.3}, {"order": "spins opposed in all of the Ni–Ni pairs at 5.04 Å, all at 6.29 Å and all at 11.99 Å", "energy_meV_per_magnetic_atom": -0.3}, {"order": "spins opposed in all of the Ni–Ni pairs at 5.04 Å, none at 6.29 Å and none at 11.99 Å", "energy_meV_per_magnetic_atom": -0.3}, {"order": "spins opposed in all of the Ni–Ni pairs at 5.04 Å, none at 6.29 Å and all at 11.99 Å", "energy_meV_per_magnetic_atom": -0.3}, {"order": "parallel spins", "energy_meV_per_magnetic_atom": 0}]}, "ground_state": {"method": "r²SCAN+rVV10", "program": "dft", "energy_above_hull_meV_per_atom": 168}, "notes_on_the_results": {"notes": ["By their coarse meshes of k-points, the list's energies can be several meV off.", "The lowest orders that were compared lie within 1 meV per magnetic atom of each other, so in this method the crystal would order only below about 10 K, if at all, unless other pairs of spins couple more strongly.", "Its volume ends 8% smaller than in the measured structure from which it began. The calculation leaves out thermal and zero-point expansion.", "The magnetic order is undecided, since the lowest states are too close to rank with confidence. One of them has opposed spins and no net moment, and the values are for another.", "No state is clearly lower than this one, of those found from nine collinear starts. The list's distances and energies, per Ni, are from rougher runs with fewer k-points, on the structure relaxed from parallel spins. With the full k-points, and relaxed only where that promised a gain, the best other state lies 0.3 meV per Ni lower. That is so slight that parallel spins are shown by convention. In the rougher runs, an opposed order at −0.3 meV per Ni has a gap in r²SCAN+rVV10 that is 0.05 eV wider than parallel spins'. The list leaves out further states, from 0.0 up.", "Removing the spin costs 1.9 eV with no atom moved, so that wasn't relaxed."]}}